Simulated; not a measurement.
{"formula": "Na4ScIn3S8", "space_group": "R-3m", "property": "spin–orbit splittings at the band edges", "method": {"name": "r²SCAN with spin–orbit coupling", "program": "dft", "known_error": "In our tests on 11 semiconductors with no atom heavier than tellurium, r²SCAN's split-off energies were typically 5% under the measured ones (in Carrier and Wei, arXiv:cond-mat/0403409), while its gaps are usually too narrow, and its spin splittings have had only one test against measurement (Sakano et al., arXiv:1205.3005)."}, "notes": ["The bands, and so the gap, were made self-consistent with spin–orbit coupling, with no atom moved.", "The crystal has an inversion, which with time reversal keeps every level twofold, so no band's spins are split.", "Coordinates of k are in the reciprocal axes of the conventional cell.", "The remaining notes are on the crystal's structure and ground state.", "The gap in r²SCAN is typically 20 to 30% too narrow, by our tests."], "structure": {"cell": {"a": 7.618, "c": 19.878}, "sites": [["Na", "3a", 0, 0, 0], ["Na", "9e", 0.5, 0, 0], ["Sc", "3b", 0, 0, 0.5], ["In", "9d", 0.5, 0, 0.5], ["S", "6c", 0, 0, 0.2392], ["S", "18h", 0.1648, 0.8352, 0.5735]], "relaxed_in": "r²SCAN", "starting_structure": "a calculated one from the Alexandria database"}, "values": {"r²SCAN_gap_without_the_coupling_eV": 2.08, "r²SCAN_gap_with_the_coupling_eV": 2.07, "valence_top_at": "near k = (0.29, 0, 0.54)", "conduction_bottom_at": "Γ", "valence_spin_splitting_meV": 0, "valence_spin_splitting_coefficient_α_eV_Å": 0, "conduction_spin_splitting_meV": 0, "conduction_spin_splitting_coefficient_α_eV_Å": 0}, "ground_state": {"method": "r²SCAN", "program": "dft", "energy_above_hull_meV_per_atom": 14, "magnetic_order": "none"}, "notes_on_the_results": {"notes": ["Without the coupling, neither edge is a threefold level that lies clear of the other bands, so no split-off energy is given."]}, "run_times": {"this_property": ["r²SCAN+SOC single point with band energies (16 atoms, 3×3×3 k-mesh, with a search for the band edges over many further k-points): 8 s on 16 vCPUs (AMD EPYC)."]}}